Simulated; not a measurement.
{"film": "amorphous SiO₂ of ordinary density, built by bond switching", "guest": "Cr", "charge": "+1", "method": "Plane-wave PAW DFT in our DFT code, at Γ, in fixed periodic cells with one added atom of the guest. Many starts were proposed by a learned potential, and r²SCAN found every structure here, with a cutoff of 330 eV, coarse grids and a held total spin. Energies are single points at those structures, with a free spin and the program's search for lower electronic states, in r²SCAN, r²SCAN+rVV10 and PBEsol at 570 eV, and in HSE06 and DD-PBE0 at 510 eV. (The cutoffs are smooth, and the program's warnings quote their upper ends, 10% higher.) Another method may prefer another site, spin or path than r²SCAN's. DD-PBE0 is PBE0 with 1/ε∞ of exact exchange, here 0.47. A full shell with a wide gap was tested for a magnetic state only in r²SCAN. There is no spin–orbit coupling, and no thermal or zero-point term. A cell's highest filled and lowest empty Kohn–Sham levels are given where they lie at the guest, shifted for its images, which can put them outside the gap.", "cells": "The film is modelled by 5 periodic cells, with no surface, which were chosen from 12 for a low energy and a wide gap. Each was built from chosen groups, with no dangling bond, by Wooten, Winer and Weaire's bond switching on our own rough springs, at a chosen 2.2 g/cm³, so its chemistry is assumed, and a deposited film has more defects. The learned potential PET-MAD-S 1.6 then relaxed each, with or without a brief anneal, and kept whichever of 50 or more local disturbances lowered it, and r²SCAN+rVV10 relaxed it to zero stress. This record uses 2 of them.", "check_against_measurements": "This film and charge haven't been checked. In the method's main check, which it missed, singly charged ions' barriers in SiO₂ and As₂Se₃ were about a quarter too low. Six looser comparisons were from 56% too low to 31% too high, and four disputed or doubtful measurements were missed by factors of 2 to 9.", "known_errors": "Cells' barriers scatter by a median 21% of their mean. A missed chain leaves a barrier too high, and a missed site too low. Searched twice as hard from another seed, 11 barriers under 2.8 eV moved by a mean of 7% (37% at worst). Higher ones are usually too high: 11 moved by a mean of 12% (39% at worst), mostly downwards. The RPA, at r²SCAN's structures, differed from 113 full shells' barriers by a mean of 4%, and VASP's r²SCAN from 14 barriers by 1%. In cells four times as large, 9 barriers at charge +1 moved by a mean of 1.4%, and 3 other saddles weren't found again. Real films have rarer and deeper traps, and other defects, than a few small cells do.", "film_alone": {"atoms_in_a_cell": {"Si": 36, "O": 72}, "density_g_per_cm3": 2.27, "r²SCAN_permittivity_at_Γ_as_a_median_of_three_cells": {"static": 3.81, "optical": 2.13}, "gap_at_Γ_eV": {"r²SCAN": 6.45, "r²SCAN+rVV10": 6.32, "PBEsol": 5.72, "HSE06": 7.55, "DD-PBE0": 10.63}}, "definitions": "A cell's barrier is the highest top on the lowest chain of hops found that takes the guest from its lowest site to a site at least 10 Å away, and counts from the lowest site. The search, in r²SCAN, pulled the guest from the low sites in many directions, ran elastic bands between some of them, converged the saddles that mattered, and relaxed to both sides of each. The other methods were run only at the first site and r²SCAN's one or two highest tops, so they can miss their own highest. It's that atom's own barrier, with no field and no other defect. The charge is the whole cell's, and the barrier has no correction for its images. The film's strain energy is that of its atoms as they stand, with the guest taken away, over the untouched film. Its lasting change compares the last site with the first, each emptied and relaxed. Two of the film's atoms count as bonded up to 0.33 Å over their covalent radii's sum, unless both are Si, Ge, B or P and they share two or more N, O or C neighbours. A bond is listed as broken or made only if their distance also changes by over 0.5 Å, and a metal's contacts with metals, Si or Ge aren't listed.", "this_charge's_mean_energy_over_the_stablest_at_mid-gap_eV": {"r²SCAN": 0.0, "HSE06": 0.0}, "mean_barrier_eV": {"r²SCAN": 0.67, "r²SCAN+rVV10": 0.7, "PBEsol": 0.73, "HSE06": 0.55, "DD-PBE0": 0.53}, "methods_spread_percent_of_r²SCAN's": 30, "methods_agree_on_the_cells'_order": false, "rates": {"about": "log₁₀ of the rate a second of such a move, from each method's mean barrier, with an assumed prefactor of 10¹³ a second, no field, and the film and the charge unchanged. An error of 0.2 eV is 1.5 powers of ten at 400 °C.", "100 °C": {"r²SCAN": 4.0, "r²SCAN+rVV10": 3.5, "PBEsol": 3.1, "HSE06": 5.6, "DD-PBE0": 5.8, "r²SCAN's_slowest_and_fastest_cells": [3.8, 4.1]}, "400 °C": {"r²SCAN": 8.0, "r²SCAN+rVV10": 7.8, "PBEsol": 7.5, "HSE06": 8.9, "DD-PBE0": 9.0, "r²SCAN's_slowest_and_fastest_cells": [7.9, 8.1]}}, "by_cell": {"cell 1": {"search": "193 pulls and 14 bands met 56 sites and 14 converged saddles, in 4,975 force calls, of which the last 3,714 gained little or nothing.", "barrier_eV": {"r²SCAN": 0.66, "r²SCAN+rVV10": 0.7, "PBEsol": 0.77, "HSE06": 0.52, "DD-PBE0": 0.53}, "r²SCAN": {"lowest_site": {"film's_bonds_changed": "none", "neighbours_Å": "O 2.14, O 2.21, O 2.42", "guest's_Bader_charge_e": 0.94, "cell's_moment_μB": 5.0, "guest's_Hirshfeld_moment_μB": 4.57, "highest_filled_level": {"over_the_film's_valence_edge_eV": 3.38, "share_on_the_guest": 0.86}, "film's_strain_energy_eV": 0.4, "atoms_within_3.6_Å_of_the_guest_xyz": "O 0.20 1.70 1.28; O 1.12 -1.60 -1.04; O -2.00 -0.12 -1.35; O -0.67 2.07 -1.75; O 2.58 -0.68 0.94; Si 2.69 -1.31 -0.56; Si -1.90 1.19 -2.33; Si -1.11 2.12 2.18; Si 1.40 2.82 0.98; O -1.08 -2.96 1.08; O -2.46 1.78 1.38; O 2.69 1.94 0.66; Si -2.47 -1.65 -1.71; Si 0.40 -2.85 -1.88; O -1.13 -2.43 -2.18"}, "highest_top": {"distance_from_the_lowest_site_Å": 4.1, "film's_bonds_changed_since_then": "none", "neighbours_Å": "O 2.14", "guest's_Bader_charge_e": 0.93, "cell's_moment_μB": 5.0, "guest's_Hirshfeld_moment_μB": 4.76, "highest_filled_level": {"over_the_film's_valence_edge_eV": 2.11, "share_on_the_guest": 0.9}, "lowest_empty_level": {"over_the_film's_valence_edge_eV": 3.61, "share_on_the_guest": 0.66}, "film's_strain_energy_eV": 0.39, "atoms_within_3.6_Å_of_the_guest_xyz": "O 0.07 -0.92 -1.93; O -2.43 -0.69 -1.20; O -1.38 -1.71 2.02; Si -1.50 -1.16 -2.44; O -1.26 -3.10 -0.11; Si 1.29 -1.97 -2.41; O 0.24 3.36 0.27; O 2.59 -1.53 -1.59"}, "hops": [{"top_eV": 0.28, "neighbours_at_the_top_Å": "O 2.21, O 2.64", "next_site_eV": 0.15, "neighbours_there_Å": "O 2.23, O 2.25", "guest_moves_Å": 2.8, "film's_largest_move_Å": 0.4, "lesser_sites_passed": 1}, {"top_eV": 0.66, "neighbours_at_the_top_Å": "O 2.14", "next_site_eV": 0.39, "neighbours_there_Å": "O 2.19, O 2.23, O 2.58", "guest_moves_Å": 2.2, "film's_largest_move_Å": 0.4}, {"top_eV": 0.55, "neighbours_at_the_top_Å": "O 2.17, O 2.59", "next_site_eV": 0.33, "neighbours_there_Å": "O 2.20, O 2.28", "guest_moves_Å": 2.3, "film's_largest_move_Å": 0.3}, {"top_eV": 0.44, "neighbours_at_the_top_Å": "O 2.17, O 2.17", "next_site_eV": 0.25, "neighbours_there_Å": "O 2.20, O 2.42, O 2.50, O 2.54", "guest_moves_Å": 2.6, "film's_largest_move_Å": 0.5}, {"top_eV": 0.63, "neighbours_at_the_top_Å": "O 2.12", "next_site_eV": 0.05, "neighbours_there_Å": "O 2.18, O 2.21, O 2.56", "guest_moves_Å": 3.8, "film's_largest_move_Å": 0.3}], "film's_bonds_changed_at_the_end": "none", "lasting_change_in_the_film_eV": 0.0}}, "cell 2": {"search": "172 pulls and 10 bands met 51 sites and 19 converged saddles, in 4,915 force calls, of which the last 3,642 gained little or nothing.", "barrier_eV": {"r²SCAN": 0.68, "r²SCAN+rVV10": 0.71, "PBEsol": 0.69, "HSE06": 0.57, "DD-PBE0": 0.54}, "r²SCAN": {"lowest_site": {"film's_bonds_changed": "none", "neighbours_Å": "O 2.11, O 2.12", "guest's_Bader_charge_e": 0.9, "cell's_moment_μB": 5.0, "guest's_Hirshfeld_moment_μB": 4.63, "highest_filled_level": {"over_the_film's_valence_edge_eV": 2.22, "share_on_the_guest": 0.84}, "lowest_empty_level": {"over_the_film's_valence_edge_eV": 5.0, "share_on_the_guest": 0.41}, "film's_strain_energy_eV": 0.47, "atoms_within_3.6_Å_of_the_guest_xyz": "O -1.50 0.45 1.41; O 1.34 -0.96 -1.33; O -0.71 -0.23 -2.69; O -1.28 -2.22 1.37; Si 0.57 -1.21 -2.78; Si -1.96 -0.99 2.17; Si 2.37 -2.07 -0.67; O 1.41 -3.00 0.21; Si -2.43 1.86 1.35; O -2.36 2.55 -0.09; O 3.36 -1.23 0.24; O -2.91 -2.00 -0.69"}, "highest_top": {"distance_from_the_lowest_site_Å": 7.2, "film's_bonds_changed_since_then": "none", "neighbours_Å": "O 2.25, O 2.57, O 2.61", "guest's_Bader_charge_e": 0.92, "cell's_moment_μB": 5.0, "guest's_Hirshfeld_moment_μB": 4.71, "highest_filled_level": {"over_the_film's_valence_edge_eV": 2.27, "share_on_the_guest": 0.9}, "lowest_empty_level": {"over_the_film's_valence_edge_eV": 4.28, "share_on_the_guest": 0.57}, "film's_strain_energy_eV": 0.53, "atoms_within_3.6_Å_of_the_guest_xyz": "O 1.08 -0.91 -1.75; O -1.45 -0.81 1.96; O 0.40 0.91 2.41; O 1.35 -2.48 0.42; Si 1.03 -2.49 -1.17; Si -0.24 -0.48 2.98; O 2.06 2.11 0.92; O -0.50 -2.92 -1.37; Si 1.98 1.41 2.38; Si 2.38 -0.18 -2.52; O 0.86 -1.63 2.96; O 2.20 1.41 -2.37"}, "hops": [{"top_eV": 0.62, "neighbours_at_the_top_Å": "O 2.13, O 2.59", "next_site_eV": 0.15, "neighbours_there_Å": "O 2.15, O 2.15, O 2.50, O 2.56", "guest_moves_Å": 3.5, "film's_largest_move_Å": 0.2}, {"top_eV": 0.59, "neighbours_at_the_top_Å": "O 2.44, O 2.45, O 2.52", "next_site_eV": 0.04, "neighbours_there_Å": "O 2.08, O 2.10, O 2.60", "guest_moves_Å": 3.3, "film's_largest_move_Å": 0.2, "lesser_sites_passed": 1}, {"top_eV": 0.68, "neighbours_at_the_top_Å": "O 2.25, O 2.57, O 2.61", "next_site_eV": 0.4, "neighbours_there_Å": "O 2.11, O 2.17, O 2.55", "guest_moves_Å": 3.4, "film's_largest_move_Å": 0.2}, {"top_eV": 0.59, "neighbours_at_the_top_Å": "O 2.20, O 2.36, O 2.52", "next_site_eV": 0.11, "neighbours_there_Å": "O 2.11, O 2.12", "guest_moves_Å": 2.7, "film's_largest_move_Å": 0.2}], "film's_bonds_changed_at_the_end": "none", "lasting_change_in_the_film_eV": 0.0}}}, "run_times": ["further relaxations at one charge, in r²SCAN at the searches' cutoff, in our DFT code, 2 runs (109 atoms): 117 to 165 s each on one H100.", "a stretch of the search for hops, in r²SCAN at the searches' cutoff, in our DFT code, 2 runs (109 atoms): 973 to 1,061 s each on one H100.", "single points in r²SCAN, with the search for lower states, in our DFT code, 6 runs (108 to 109 atoms): 163 to 753 s each on 8 vCPUs (AMD EPYC 9755).", "single points in r²SCAN, then r²SCAN+rVV10, then PBEsol, with the search for lower states, in our DFT code, 6 runs (109 atoms): 224 to 291 s each on 8 vCPUs (AMD EPYC 9755).", "single points in HSE06, then DD-PBE0, with the search for lower states, in our DFT code, 6 runs (109 atoms): 29 to 46 s each on one H100.", "relaxations of the film with the guest taken out, in r²SCAN at the searches' cutoff, in our DFT code, 2 runs (108 atoms): 118 to 169 s each on 4 vCPUs (AMD EPYC 9755)."]}